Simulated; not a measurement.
{"series": "A free film of polar orthorhombic (Pca2₁) HfO2 with (111) faces, 5 layers of cations thick, with its lattice free", "what_changes": "what cancels the polarisation's bound charge", "about": "These values are gathered from the members' own records, and the series may have further members that aren't given here. A pair of members is compared in the methods that have both. The methods disagree on it if two put it in opposite orders, each by more than any stated margin, and it's otherwise too close to tell if one is within that margin. Signs are counted likewise. A percentage is null where the mean size is within the margin. Agreement between methods doesn't show that they're right.", "quantities": [{"quantity": "the film's gap, in eV", "methods_and_checks": [{"for": ["nothing"], "about": "Single points, in VASP unless another code is named, on r²SCAN+rVV10 structures that the learned potential PET-MAD searched, at 0 K with static nuclei. One-shot HSE06 is HSE06's energy and levels on r²SCAN+rVV10's orbitals, without self-consistency. The crystals' ionisation energies in HSE06, one-shot or self-consistent, against 9 from photoemission on oxides and GaN: 7% off on average (our mark is 10%), and 3 are too large in size; the changes between them are 71% off (mark 50%), and 24 of 27 go the right way. This missed our marks. A search with twice the effort, from another seed, found a lower form, by over 0.02 J/m², in 0 of 40 bare films that keep their phase. The largest gain was 0.00 J/m², or 0% of their mean surface energy. The records give the forms so found, but a film with no such start may have missed as much. One-shot gaps are wider than self-consistent ones by 10% in TiO2, 32% in CeO2, and within 5% of them in our other compounds that had both."}, {"for": ["1 × (OH⁻ added on the polarisation's positive face and H⁺ added on its negative one)"], "about": "Single points, in VASP unless another code is named, on r²SCAN+rVV10 structures that the learned potential PET-MAD searched, at 0 K with static nuclei. One-shot HSE06 is HSE06's energy and levels on r²SCAN+rVV10's orbitals, without self-consistency. The crystals' ionisation energies in HSE06, one-shot or self-consistent, against 9 from photoemission on oxides and GaN: 7% off on average (our mark is 10%), and 3 are too large in size; the changes between them are 71% off (mark 50%), and 24 of 27 go the right way. This missed our marks. A search with twice the effort, from another seed, found a lower form, by over 0.02 J/m², in 3 of 34 films with an ending or moved ions that keep their phase. The largest gain was 0.09 J/m², or 8% of their mean surface energy. The records give the forms so found, but a film with no such start may have missed as much. With hydrogen on the faces, the levels depend on which of several nearly tied arrangements is lowest. In 33 of our first 94 watered films with several forms, those within 0.1 eV of each other differed by over 0.5 eV in the vacuum's step, and by up to 1.9 eV, or 30% of an ionisation energy. One-shot gaps are wider than self-consistent ones by 10% in TiO2, 32% in CeO2, and within 5% of them in our other compounds that had both."}], "members": [{"member": "nothing", "note": "Its faces have over 11 μC/cm² of uncancelled charge.", "r²SCAN+rVV10": 2.85, "one-shot HSE06": 4.01}, {"member": "1 × (OH⁻ added on the polarisation's positive face and H⁺ added on its negative one)", "r²SCAN+rVV10": 4.66, "one-shot HSE06": 5.89}], "agreement": {"margin": 0.05, "one-shot HSE06 against r²SCAN+rVV10": {"on_each_member's_sign": {"agree": 2, "disagree": 0}, "on_each_pair's_order": {"agree": 1, "disagree": 0}, "mean_difference": 1.19, "mean_absolute_difference_as_percent_of_the_mean_size": 31.8, "mean_absolute_difference_in_changes_between_members_as_percent_of_their_mean_size": 3.9}}}, {"quantity": "the mean strain of the free lattice, in per cent", "methods_and_checks": [{"for": ["nothing"], "about": "Single points, in VASP unless another code is named, on r²SCAN+rVV10 structures that the learned potential PET-MAD searched, at 0 K with static nuclei. One-shot HSE06 is HSE06's energy and levels on r²SCAN+rVV10's orbitals, without self-consistency. It hasn't been checked against measurements. A search with twice the effort, from another seed, found a lower form, by over 0.02 J/m², in 0 of 40 bare films that keep their phase. The largest gain was 0.00 J/m², or 0% of their mean surface energy. The records give the forms so found, but a film with no such start may have missed as much."}, {"for": ["1 × (OH⁻ added on the polarisation's positive face and H⁺ added on its negative one)"], "about": "Single points, in VASP unless another code is named, on r²SCAN+rVV10 structures that the learned potential PET-MAD searched, at 0 K with static nuclei. One-shot HSE06 is HSE06's energy and levels on r²SCAN+rVV10's orbitals, without self-consistency. It hasn't been checked against measurements. A search with twice the effort, from another seed, found a lower form, by over 0.02 J/m², in 3 of 34 films with an ending or moved ions that keep their phase. The largest gain was 0.09 J/m², or 8% of their mean surface energy. The records give the forms so found, but a film with no such start may have missed as much."}], "members": [{"member": "nothing", "note": "Its faces have over 11 μC/cm² of uncancelled charge.", "r²SCAN+rVV10": -1.13}, {"member": "1 × (OH⁻ added on the polarisation's positive face and H⁺ added on its negative one)", "r²SCAN+rVV10": -1.42}]}, {"quantity": "the vacuum's level beside the polarisation's negative face, over that beside its positive one, in eV", "methods_and_checks": [{"for": ["nothing"], "about": "Single points, in VASP unless another code is named, on r²SCAN+rVV10 structures that the learned potential PET-MAD searched, at 0 K with static nuclei. One-shot HSE06 is HSE06's energy and levels on r²SCAN+rVV10's orbitals, without self-consistency. It hasn't been checked against measurements. A search with twice the effort, from another seed, found a lower form, by over 0.02 J/m², in 0 of 40 bare films that keep their phase. The largest gain was 0.00 J/m², or 0% of their mean surface energy. The records give the forms so found, but a film with no such start may have missed as much."}, {"for": ["1 × (OH⁻ added on the polarisation's positive face and H⁺ added on its negative one)"], "about": "Single points, in VASP unless another code is named, on r²SCAN+rVV10 structures that the learned potential PET-MAD searched, at 0 K with static nuclei. One-shot HSE06 is HSE06's energy and levels on r²SCAN+rVV10's orbitals, without self-consistency. It hasn't been checked against measurements. A search with twice the effort, from another seed, found a lower form, by over 0.02 J/m², in 3 of 34 films with an ending or moved ions that keep their phase. The largest gain was 0.09 J/m², or 8% of their mean surface energy. The records give the forms so found, but a film with no such start may have missed as much. With hydrogen on the faces, the levels depend on which of several nearly tied arrangements is lowest. In 33 of our first 94 watered films with several forms, those within 0.1 eV of each other differed by over 0.5 eV in the vacuum's step, and by up to 1.9 eV, or 30% of an ionisation energy."}], "members": [{"member": "nothing", "note": "Its faces have over 11 μC/cm² of uncancelled charge.", "r²SCAN+rVV10": 2.4, "r²SCAN": 2.4, "PBEsol": 2.18, "LDA": 2.17}, {"member": "1 × (OH⁻ added on the polarisation's positive face and H⁺ added on its negative one)", "r²SCAN+rVV10": -0.04, "r²SCAN": -0.04, "PBEsol": -0.05, "LDA": -0.04}], "agreement": {"margin": 0.05, "all methods": {"on_each_member's_sign": {"agree": 1, "disagree": 0, "too_close_to_tell": 1}, "on_each_pair's_order": {"agree": 1, "disagree": 0}}, "r²SCAN against r²SCAN+rVV10": {"on_each_member's_sign": {"agree": 1, "disagree": 0, "too_close_to_tell": 1}, "on_each_pair's_order": {"agree": 1, "disagree": 0}, "mean_difference": 0.0, "mean_absolute_difference_as_percent_of_the_mean_size": 0.0, "mean_absolute_difference_in_changes_between_members_as_percent_of_their_mean_size": 0.0}, "PBEsol against r²SCAN+rVV10": {"on_each_member's_sign": {"agree": 1, "disagree": 0, "too_close_to_tell": 1}, "on_each_pair's_order": {"agree": 1, "disagree": 0}, "mean_difference": -0.115, "mean_absolute_difference_as_percent_of_the_mean_size": 9.4, "mean_absolute_difference_in_changes_between_members_as_percent_of_their_mean_size": 8.6}, "LDA against r²SCAN+rVV10": {"on_each_member's_sign": {"agree": 1, "disagree": 0, "too_close_to_tell": 1}, "on_each_pair's_order": {"agree": 1, "disagree": 0}, "mean_difference": -0.115, "mean_absolute_difference_as_percent_of_the_mean_size": 9.4, "mean_absolute_difference_in_changes_between_members_as_percent_of_their_mean_size": 9.4}}}, {"quantity": "the polar shift in the film's middle, as a percentage of the crystal's", "methods_and_checks": [{"for": ["nothing"], "about": "Single points, in VASP unless another code is named, on r²SCAN+rVV10 structures that the learned potential PET-MAD searched, at 0 K with static nuclei. One-shot HSE06 is HSE06's energy and levels on r²SCAN+rVV10's orbitals, without self-consistency. It hasn't been checked against measurements. A search with twice the effort, from another seed, found a lower form, by over 0.02 J/m², in 0 of 40 bare films that keep their phase. The largest gain was 0.00 J/m², or 0% of their mean surface energy. The records give the forms so found, but a film with no such start may have missed as much."}, {"for": ["1 × (OH⁻ added on the polarisation's positive face and H⁺ added on its negative one)"], "about": "Single points, in VASP unless another code is named, on r²SCAN+rVV10 structures that the learned potential PET-MAD searched, at 0 K with static nuclei. One-shot HSE06 is HSE06's energy and levels on r²SCAN+rVV10's orbitals, without self-consistency. It hasn't been checked against measurements. A search with twice the effort, from another seed, found a lower form, by over 0.02 J/m², in 3 of 34 films with an ending or moved ions that keep their phase. The largest gain was 0.09 J/m², or 8% of their mean surface energy. The records give the forms so found, but a film with no such start may have missed as much. With hydrogen on the faces, the levels depend on which of several nearly tied arrangements is lowest. In 33 of our first 94 watered films with several forms, those within 0.1 eV of each other differed by over 0.5 eV in the vacuum's step, and by up to 1.9 eV, or 30% of an ionisation energy."}], "members": [{"member": "nothing", "note": "Its faces have over 11 μC/cm² of uncancelled charge.", "r²SCAN+rVV10": 76.0}, {"member": "1 × (OH⁻ added on the polarisation's positive face and H⁺ added on its negative one)", "r²SCAN+rVV10": 108.0}]}]}